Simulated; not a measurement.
{"formula": "C2H5F6N2Sb", "space_group": "P2_1/c", "property": "Bader charges", "method": {"name": "r²SCAN+rVV10, with Bader's analysis of the density", "program": "our DFT code", "known_error": "In our tests on over 100 crystals, our DFT code's and VASP's mean charges of an element differed by 0.01 e in the median, and by about 0.3 e at most, in perchlorates, where our DFT code's match a calculation with all the electrons."}, "notes": ["Sites are numbered by element in the order of the structure's list, and are given only where an element's atoms differ by 0.05 e or more.", "A Bader charge is not an oxidation state: in a salt it's usually smaller, and in an alloy it also counts how the atoms share the space.", "Our own script averages the atoms' charges, and gives any maximum of the density on a bond between two like atoms of a non-metal or metalloid to those atoms.", "The values leave out spin–orbit coupling.", "The remaining notes are on the crystal's structure and ground state.", "In a crystal of molecules, the gap in r²SCAN+rVV10 was typically 35 to 45% narrower than by G₀W₀ in our tests."], "values": {"mean_charges_e": {"Sb": 3.4, "C": 0.71, "N": -1.19, "H": 0.38, "F": -0.72}, "charges_of_unlike_sites_e": {"C1": 0.4, "C2": 1.02, "N1": -1.1, "N2": -1.29, "H1": 0.18, "H2": 0.52, "H3": 0.53, "H4": 0.16, "H5": 0.51}, "mean_basin_volumes_Å3": {"Sb": 8.1, "C": 8.3, "N": 15.9, "H": 3.3, "F": 15.5}}, "structure": {"cell": {"a": 7.505, "b": 9.325, "c": 9.805, "beta": 99.55}, "sites": [["Sb", "4e", 0.2127, 0.178, 0.4383], ["C", "4e", 0.2621, 0.7179, 0.8046], ["C", "4e", 0.3127, 0.6452, 0.6861], ["N", "4e", 0.3071, 0.6268, 0.3024], ["N", "4e", 0.3555, 0.5882, 0.5927], ["H", "4e", 0.1179, 0.7057, 0.8052], ["H", "4e", 0.2107, 0.5706, 0.2376], ["H", "4e", 0.3171, 0.5864, 0.402], ["H", "4e", 0.3355, 0.6704, 0.8991], ["H", "4e", 0.4297, 0.6109, 0.2716], ["F", "4e", 0.0026, 0.2477, 0.4979], ["F", "4e", 0.0688, 0.0811, 0.2886], ["F", "4e", 0.2145, 0.157, 0.8267], ["F", "4e", 0.209, 0.0096, 0.546], ["F", "4e", 0.3621, 0.2323, 0.088], ["F", "4e", 0.4237, 0.1063, 0.3767]], "relaxed_in": "r²SCAN+rVV10", "starting_structure": "a measured one from the Crystallography Open Database"}, "ground_state": {"method": "r²SCAN+rVV10", "program": "our DFT code", "energy_above_hull_meV_per_atom": 142, "magnetic_order": "none"}, "notes_on_the_results": {"notes": ["The remaining notes are on the crystal's structure and ground state.", "Its volume ends 7% smaller than in the measured structure from which it began. The calculation leaves out thermal and zero-point expansion."]}, "run_times": {"this_property": ["Our DFT code, r²SCAN+rVV10 single point with Bader charges (64 atoms, 60 k-points): 62 s on 16 vCPUs (Intel Xeon)."]}}